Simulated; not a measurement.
{"formula": "La2MgRuO6", "space_group": "R-3", "property": "lattice thermal conductivity", "of": {"temperature_K": 300}, "method": {"name": "the phonons' Boltzmann equation with three-phonon, four-phonon and isotope scattering but none by spins, and wave-like tunnelling between branches, on forces from r²SCAN", "program": "The DFT code, phono3py 4.13 and FourPhonon 1.3, with our own scripts for the force constants", "known_error": "In our test of r²SCAN near 300 K on 44 crystals that are bonded in three dimensions, it lay typically 13% above single crystals' measured values and 50% above polycrystals', and one in ten was off by a factor of 2. None of those was a metal or a magnet, or held hydrogen."}, "notes": ["The crystal is taken as perfectly ordered, and any mixing of its elements on one kind of site, as in a solid solution, would usually lower the conductivity, and greatly if their masses differ widely.", "The conductivity is a mean over directions, for the perfect lattice as it is at 0 K, whether or not that survives to this temperature.", "The force constants were fitted to the forces in 142 randomly displaced supercells, with Born charges found by perturbation theory with PBEsol+U, on the crystal as relaxed in that, with a U of 3.5 eV on Ru.", "The forces are those of the ferromagnetic state that was calculated, at 0 K. Heat that the spins carry is left out, and so is their scattering of phonons. That scattering would lower the lattice's part, above all where the spins are disordered. In our test at 300 K, MnF₂, MnO and MnTe, and NiO and Fe₂O₃ with a U, came out at 0.7 to 1.4 times their measured conductivities, but Cr₂O₃ at 3.4 times.", "The strongest bonds set the cubic forces' share, which says little of a loosely held atom.", "The carriers' medians are weighted by the heat that each mode carries, and that of the free path needn't be the product of the other two. These medians follow whichever modes still carry the heat, so more scattering can raise them.", "Branches are counted from the lowest at each wavevector.", "The phonons' mesh has 1,215 wavevectors, and a listed mode's share of the heat is that of all its equivalent wavevectors together. The modes nearest Γ also stand for the longer waves that the mesh misses, so their shares, and those of the lowest frequencies, depend on the mesh. The four-phonon rates are sampled at random, so the lifetime and share of a mode that is scattered mostly that way can be far off.", "Tunnelling between branches is in the conductivity, and is left out of the shares of the heat and of the medians.", "The heat capacity and the diffusivity too are the vibrations' alone.", "Wavevectors q are in the reciprocal axes of the conventional cell.", "The remaining notes are on the crystal's structure and ground state.", "r²SCAN can choose the wrong magnetic order, or give one to a crystal that really has none."], "caution": "The crystal's structure or ground state is in some doubt; see the notes after the results.", "structure": {"cell": {"a": 5.667, "c": 13.215}, "sites": [["La", "6c", 0, 0, 0.2521], ["Mg", "3a", 0, 0, 0], ["Ru", "3b", 0, 0, 0.5], ["O", "18f", 0.0034, 0.4265, 0.2484]], "relaxed_in": "r²SCAN", "starting_structure": "a calculated one, made by putting other elements into a structure from the Materials Project or the Crystallography Open Database and relaxing it with the learned potential PET-OMat"}, "values": {"conductivity_W_per_m_K": 2.7, "conductivity_by_axis_W_per_m_K": {"a": 2.6, "b": 2.6, "c": 3.0}, "isotopically_pure_conductivity_W_per_m_K": 2.7, "conductivity_in_100_nm_grains_W_per_m_K": 2.3, "conductivity_by_axis_within_one_100_nm_grain_W_per_m_K": {"a": 2.1, "b": 2.1, "c": 2.6}, "frequency_below_which_heat_is_carried_in_100_nm_grains_cm-1": {"50%": 83, "90%": 476}, "percent_of_heat_by_the_lowest_three_branches_in_100_nm_grains": 54, "lattice_thermal_diffusivity_mm2_per_s": 1.0, "isochoric_heat_capacity_MJ_per_m3_K": 2.72, "heat_carriers": {"median_free_path_nm": 8.7, "median_speed_km_per_s": 2.6, "median_lifetime_ps": 3.9, "percent_of_heat_capacity_that_carries_half_the_heat": 1.4}, "frequency_below_which_heat_is_carried_cm-1": {"50%": 67, "90%": 410}, "percent_of_heat_by_frequency_cm-1": {"0 to 100": 64, "100 to 200": 14, "200 to 300": 4, "300 to 400": 7, "400 to 500": 3, "500 to 600": 7, "over 600": 1}, "percent_of_heat_by_branch": {"1": 17, "2": 30, "3": 15, "4": 3, "5": 2, "6": 3, "7 to 30": 30}, "modes_that_carry_the_most_heat": [{"branch": 2, "at": "q = (1/9, 0, 0)", "equivalent_wavevectors": 6, "frequency_cm-1": 25, "speed_km_per_s": 3.2, "lifetime_ps": 38, "percent_of_heat": 5.9}, {"branch": 3, "at": "q = (1/9, 0, 0)", "equivalent_wavevectors": 6, "frequency_cm-1": 48, "speed_km_per_s": 5.9, "lifetime_ps": 10, "percent_of_heat": 5.1}, {"branch": 3, "at": "q = (0, 0, 1/5)", "equivalent_wavevectors": 2, "frequency_cm-1": 31, "speed_km_per_s": 6.0, "lifetime_ps": 18, "percent_of_heat": 2.0}, {"branch": 1, "at": "q = (1/9, 0, 0)", "equivalent_wavevectors": 6, "frequency_cm-1": 24, "speed_km_per_s": 3.1, "lifetime_ps": 14, "percent_of_heat": 2.0}, {"branch": 3, "at": "q = (0, 1/9, 1/5)", "equivalent_wavevectors": 6, "frequency_cm-1": 55, "speed_km_per_s": 5.4, "lifetime_ps": 5.7, "percent_of_heat": 1.9}, {"branch": 2, "at": "q = (1/9, 0, 1/5)", "equivalent_wavevectors": 6, "frequency_cm-1": 29, "speed_km_per_s": 3.0, "lifetime_ps": 18, "percent_of_heat": 1.9}, {"branch": 1, "at": "q = (1/9, 0, 1/5)", "equivalent_wavevectors": 6, "frequency_cm-1": 29, "speed_km_per_s": 3.2, "lifetime_ps": 16, "percent_of_heat": 1.9}, {"branch": 2, "at": "q = (0, 1/9, 1/5)", "equivalent_wavevectors": 6, "frequency_cm-1": 30, "speed_km_per_s": 3.1, "lifetime_ps": 15, "percent_of_heat": 1.7}], "heat_capacity_weighted_anharmonic_linewidth_percent_of_frequency": 3.7, "cubic_forces_at_classical_thermal_displacements_percent_of_harmonic": 14, "four_phonon_percent_of_heat_carrying_phonons_scattering": 18, "tunnelling_percent_of_conductivity": 15}, "ground_state": {"method": "r²SCAN", "program": "dft", "energy_above_hull_meV_per_atom": 7, "magnetic_order": "ferromagnetic"}, "notes_on_the_results": {"notes": ["The conductivity would be 25% higher without four-phonon scattering, and 1% lower in the relaxation-time approximation.", "Our own correction for the longest sound waves, which phono3py's mesh samples poorly, gives 10% of the conductivity.", "The grains' walls are taken to scatter every phonon. The conductivity in grains includes 0.41 W/(m K) of tunnelling, which was calculated again with the walls' scattering added to the modes' widths. The values by axis within one grain include tunnelling.", "Tunnelling isn't calculated again for the mean values without four-phonon scattering and with one isotope of each element, but is held at 0.41 W/(m K).", "By the fitted force constants, the lowest optical mode at Γ is 71 cm⁻¹, with 70% of its kinetic energy on O and 30% on La; and the lowest mode of the waves that double the cell, at q = (0, 1/2, 1), is 63 cm⁻¹, with 84% of its kinetic energy on La and 16% on O. A mode can be low because its atoms are heavy, so these shares needn't show which atom is held most loosely.", "A separate calculation of its harmonic spectrum, by frozen waves, found no imaginary mode at its own wavevectors.", "The remaining notes are on the crystal's structure and ground state.", "The crystal lies 7 meV per atom above another structure of this formula, one from our own calculations in space group P2_1/c.", "Without a U, the gap in r²SCAN of a compound with moments on an open d shell can be several times too narrow.", "The ground state leaves out spin–orbit coupling, which is strong on Ru, and can change or remove the moments, and with them the order and any gap."]}, "run_times": {"this_property": ["Drawing of randomly displaced supercells: 2 s on 4 vCPUs (AMD EPYC).", "r²SCAN single point, 146 runs (spin-polarised): from 26 s (30 atoms, 60 k-points) to 2.9 min (50 atoms, 98 k-points) on 16 vCPUs (AMD EPYC), summing to 2.6 h.", "PBEsol+U single point, 5 runs (10 atoms, spin-polarised): from 8 s (80 k-points) to 19 s (7×7×7 k-mesh) on 4 vCPUs (AMD EPYC), summing to 52 s.", "PBEsol+U search for the lowest filling of the orbitals, 2 runs (10 atoms, 3×3×3 k-mesh, spin-polarised, light settings): 5 to 22 s each on 4 vCPUs (AMD EPYC).", "PBEsol+U relaxation (10 atoms, 80 k-points, spin-polarised, 6 steps): 18 s on 4 vCPUs (AMD EPYC).", "PBEsol+U single point with band energies (10 atoms, 7×7×7 k-mesh, bands at 93 k-points, spin-polarised): 10 s on 16 vCPUs (AMD EPYC).", "PBEsol+U single point with band energies, 2 runs (10 atoms, 7×7×7 k-mesh, spin-polarised): 19 s (bands at 15 k-points) and 26 s (bands at 52 k-points) on 4 vCPUs (AMD EPYC).", "PBEsol+U DFPT permittivity and Born charges with their ground state (10 atoms, 6×6×6 k-mesh, further k-points of its own for the field's response, spin-polarised): 47 s on 16 vCPUs (AMD EPYC).", "phono3py and FourPhonon, phonon Boltzmann transport with three-phonon scattering and randomly sampled four-phonon processes, after a fit of force constants to given forces (10 atoms, 1,215 three-phonon q-points): 5.2 min on 16 vCPUs (AMD EPYC).", "Together these used 43 vCPU-hours."]}}